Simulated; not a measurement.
{"formula": "Nb2Co", "space_group": "I4/mcm", "property": "Bader charges", "method": {"name": "r²SCAN, with Bader's analysis of the density", "program": "our DFT code", "known_error": "In our tests on over 100 crystals, our DFT code's and VASP's mean charges of an element differed by 0.01 e in the median, and by about 0.3 e at most, in perchlorates, where our DFT code's match a calculation with all the electrons."}, "notes": ["A Bader charge is not an oxidation state: in a salt it's usually smaller, and in an alloy it also counts how the atoms share the space.", "Our own script averages the atoms' charges, and gives any maximum of the density on a bond between two like atoms of a non-metal or metalloid to those atoms.", "Electrons between the atoms, as in an electride, count as an atom's unless the density has a maximum there."], "structure": {"cell": {"a": 6.078, "c": 5.002}, "sites": [["Nb", "8h", 0.1603, 0.6603, 0], ["Co", "4a", 0, 0, 0.25]], "relaxed_in": "r²SCAN", "starting_structure": "a calculated one, made by putting other elements into a structure from the Materials Project or the Crystallography Open Database and relaxing it with the learned potential PET-OMat"}, "values": {"mean_charges_e": {"Nb": 0.6, "Co": -1.2}, "mean_basin_volumes_Å3": {"Nb": 15.9, "Co": 14.4}}, "ground_state": {"method": "r²SCAN", "program": "our DFT code", "energy_above_hull_meV_per_atom": 0, "magnetic_order": "none"}, "run_times": {"this_property": ["Our DFT code, r²SCAN single point with Bader charges (6 atoms, 10×10×10 k-mesh): 15 s on 4 vCPUs (AMD EPYC)."]}}